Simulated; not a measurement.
{"formula": "C20H12FeN8Pd", "space_group": "P-1", "property": "relaxed structure and formation energy", "method": {"name": "r²SCAN+rVV10", "program": "dft", "known_error": "On molecular and organic crystals with hydrogen in our tests, none with a Hubbard U, it put 14 formation energies 0.1 eV per atom below their measured enthalpies, and made volumes 5% too small, on average. Its competing phases and elements may have used one too. Put on one zero, their energies agreed within 0.13 meV per atom in nine of ten, but about one magnetic run in fifty ended in another state."}, "notes": ["The hull is built from a list of measured and predicted phases of these elements, in the same method. Most of those were relaxed by a learned potential and then loosely by DFT, which in a few left the potential's cell as it was.", "In our tests the cohesive energies of 22 transition metals missed by 0.4 eV per atom on average, and a compound carries its elements' errors in proportion.", "The formation energy leaves out zero-point energy, which matters with so much hydrogen.", "An organic compound can lie far above the hull and still keep, since its bonds change only over high barriers.", "The groups are judged by their atoms' distances, and leave out bonds to metals.", "A label such as C1 counts that element's sites, in the structure's order.", "Our list of phases has no other structure of this formula, so none was compared.", "The gap in r²SCAN+rVV10 is typically 20 to 30% too narrow, by our tests."], "values": {"formation_energy_eV_per_atom": 0.103, "energy_above_hull_meV_per_atom": 264, "cohesive_energy_eV_per_atom": 5.37, "band_gap_eV": 1.67, "gap_is_direct": false, "least_direct_gap_eV": 1.7, "density_g_per_cm3": 1.94, "volume_Å3_per_atom": 10.75, "magnetic_order": "none", "covalent_groups_of_non_metals_per_formula_unit": {"C8H6N2": 2, "CN": 4}, "dimensions_of_bonding": 2, "is_polar": false, "nearest_neighbours_Å": {"C–H": 1.08, "C–N": 1.16, "C–C": 1.37, "Fe–N": 1.89, "Pd–C": 1.98}, "neighbours": {"Fe": "6 N (2 at 1.89, 2 at 1.90 and 2 at 1.96 Å) [FeN₆ octahedron]", "Pd": "4 C at 1.98 Å [PdC₄ square]", "C1, C3, C7 and C8": "1 H at 1.08 to 1.09 Å and 2 C at 1.37 to 1.41 Å (C–C–C 119 to 121°)", "C2 and C4": "3 C at 1.40 to 1.41 Å", "C5 and C6": "1 H at 1.08 to 1.09 Å, 1 N at 1.31 to 1.32 Å and 1 C at 1.41 Å (N–C–C 123 to 125°)", "C9 and C10": "1 N at 1.16 Å and 1 Pd at 1.98 Å (N–C–Pd 173°)", "N1": "1 C at 1.32 Å, 1 N at 1.36 Å (C–N–N 121°) and 1 Fe at 1.96 Å", "N2 and N4": "1 C at 1.16 Å and 1 Fe at 1.89 to 1.90 Å (C–N–Fe 171°)", "N3": "1 C at 1.31 Å and 1 N at 1.36 Å (C–N–N 119°)", "H1, H2, H3, H4, H5 and H6": "1 C at 1.08 to 1.09 Å"}, "lowest_mixture_of_other_formulas": [{"formula": "C", "share_of_atoms": 0.417}, {"formula": "C3H6N6", "space_group": "P2_1/c", "share_of_atoms": 0.293, "formation_energy_eV_per_atom": -0.23}, {"formula": "NH3", "space_group": "P2_13", "share_of_atoms": 0.225, "formation_energy_eV_per_atom": -0.365, "structure_is_from": "the Materials Project"}, {"formula": "FeN", "space_group": "F-43m", "share_of_atoms": 0.034, "formation_energy_eV_per_atom": -0.187, "structure_is_from": "the Materials Project"}, {"formula": "Fe2Pd7", "space_group": "Fmmm", "share_of_atoms": 0.031, "formation_energy_eV_per_atom": -0.155, "structure_is_by_analogy": true}], "energy_above_that_mixture_meV_per_atom": 264}, "measured": ["Measured at 200 K: a = 7.096 Å, b = 7.168 Å, c = 10.155 Å, α = 71.08°, β = 74.38° and γ = 89.88° (Hiiuk et al., Dalton transactions, 2020; COD 7703844). The relaxed volume is 3.6% smaller. In the measured cell, the relaxed fractional coordinates put every atom but H within 0.13 Å of its measured place, and every H within 0.27 Å. A measured place of H is often rough, above all where it was found with X-rays, which hardly see H and put it too near the atom that it is bonded to.", "Measured: volume 11.15 Å³/atom (200 K, diffraction)."], "structure": {"cell": {"a": 7.04, "b": 7.081, "c": 9.925, "alpha": 72.32, "beta": 74.01, "gamma": 89.84}, "sites": [["Fe", "1a", 0, 0, 0], ["Pd", "1e", 0.5, 0.5, 0], ["C", "2i", 0.0746, 0.6148, 0.7114], ["C", "2i", 0.0611, 0.2381, 0.4896], ["C", "2i", 0.086, 0.3198, 0.3375], ["C", "2i", 0.1284, 0.7802, 0.4085], ["C", "2i", 0.1398, 0.8604, 0.258], ["C", "2i", 0.2171, 0.172, 0.5513], ["C", "2i", 0.2635, 0.6322, 0.6097], ["C", "2i", 0.2926, 0.7155, 0.4601], ["C", "2i", 0.3072, 0.7011, 0.9725], ["C", "2i", 0.3213, 0.3073, 0.9737], ["N", "2i", 0.0172, 0.0917, 0.7893], ["N", "2i", 0.1892, 0.8155, 0.9712], ["N", "2i", 0.1995, 0.1064, 0.6927], ["N", "2i", 0.2049, 0.1936, 0.9716], ["H", "2i", 0.0568, 0.5495, 0.8285], ["H", "2i", 0.232, 0.3323, 0.2598], ["H", "2i", 0.2808, 0.8824, 0.1738], ["H", "2i", 0.3655, 0.1752, 0.4794], ["H", "2i", 0.3865, 0.5778, 0.6524], ["H", "2i", 0.4381, 0.7327, 0.3809]], "relaxed_in": "r²SCAN+rVV10", "before_relaxation": {"source": "a measured one from the Crystallography Open Database", "space_group": "P-1", "cell": {"a": 7.096, "b": 7.168, "c": 10.155, "alpha": 71.08, "beta": 74.38, "gamma": 89.88}, "sites": [["Fe", "1a", 0, 0, 0], ["Pd", "1e", 0.5, 0.5, 0], ["C", "2i", 0.0647, 0.6284, 0.7081], ["C", "2i", 0.0662, 0.2361, 0.4926], ["C", "2i", 0.092, 0.3114, 0.3429], ["C", "2i", 0.118, 0.7789, 0.4102], ["C", "2i", 0.1317, 0.8556, 0.2614], ["C", "2i", 0.2202, 0.1743, 0.5572], ["C", "2i", 0.2508, 0.6418, 0.6104], ["C", "2i", 0.2804, 0.7187, 0.4633], ["C", "2i", 0.3103, 0.7021, 0.9772], ["C", "2i", 0.3191, 0.3097, 0.9757], ["N", "2i", 0.0206, 0.0957, 0.7894], ["N", "2i", 0.194, 0.8132, 0.9749], ["N", "2i", 0.2043, 0.1131, 0.6946], ["N", "2i", 0.2047, 0.1982, 0.9736], ["H", "2i", 0.0485, 0.5785, 0.8076], ["H", "2i", 0.2156, 0.3204, 0.2785], ["H", "2i", 0.2552, 0.873, 0.195], ["H", "2i", 0.3441, 0.1782, 0.4948], ["H", "2i", 0.3563, 0.5975, 0.6463], ["H", "2i", 0.4052, 0.7309, 0.3998]]}}, "notes_on_the_results": {"notes": ["DFT reaches this structure both by itself and after a learned potential has taken the relaxation's first steps. No distortion of lower symmetry was looked for, except any that an order of spins or orbitals brings, so the crystal may be unstable against one.", "The strongest bonds, judged by their lengths, form layers, and the shortest contact between those is H–H at 2.58 Å. Between atoms other than H it is C–C at 3.41 Å.", "The formation energy is relative to ferromagnetic bcc Fe, fcc Pd (ferromagnetic in r²SCAN+rVV10, unlike the real metal; the moments lower it by about 10 meV per atom), graphite, N₂ molecules and H₂ molecules.", "No moments survive from a start with parallel spins.", "The band gap is indirect, from the zone-boundary point k = (0.5, −0.5, 0) to the zone-boundary point k = (0, 0, 0.5). The least direct gap lies at the zone-boundary point k = (0.5, −0.5, 0). Here k is in the reciprocal axes of the conventional cell."]}, "run_times": {"relaxation_and_ground_state": ["The learned potential PET-OMat, first guess at the structure, which DFT may not use (42 atoms): 27 s on 4 vCPUs (AMD EPYC).", "r²SCAN+rVV10 single point, 29 runs: from 10 s (42 atoms, 36 k-points, light settings) to 93 s (84 atoms, 48 k-points, spin-polarised, light settings) on 16 vCPUs, summing to 15 min.", "r²SCAN+rVV10 relaxation, 17 runs: from 15 s (42 atoms, 48 k-points, 2 steps) to 4.1 min (84 atoms, 3×3×3 k-mesh, spin-polarised, 14 steps) on 16 vCPUs (AMD EPYC), summing to 20 min.", "r²SCAN+rVV10 single point with band energies, 3 runs (42 atoms, 30 k-points): from 10 s (bands at 15 k-points) to 22 s (bands at 106 k-points) on 16 vCPUs (AMD EPYC), summing to 45 s.", "Together these used 9.5 vCPU-hours."]}}